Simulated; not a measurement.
{"formula": "SrCo4O8", "space_group": "C2/m", "property": "effective masses", "method": {"name": "r²SCAN+U without spin–orbit coupling or phonons, as the bare bands' conductivity masses, averaged over each edge's carriers at 300 K", "program": "The DFT code and BoltzTraP2 26.3.1"}, "notes": ["A carrier's mass is the harmonic mean over directions.", "The distance to the next band is the least at one k-point, among the states within 0.1 eV of the edge.", "The moments are held in their order, which a real crystal may have lost at 300 K. Another order, even of nearly the same energy, can halve or double a heavy mass.", "Values are capped at 50 mₑ. A heavier mass is only rough, and the interpolation's noise can make it far too light.", "These masses can depend strongly on the U, and with the same U two codes differed by a quarter in one of our tests. Real carriers in such a crystal may hop as small polarons, which are left out.", "Coordinates of k are in the reciprocal axes of the conventional cell.", "The remaining notes are on the crystal's structure and ground state.", "In our tests on oxides, the gap in r²SCAN with a U missed measured ones by 0.5 eV on average, and was about as often too wide as too narrow.", "r²SCAN+U can choose the wrong magnetic order, or give one to a crystal that really has none.", "With a U, an order of the d orbitals can distort a crystal far more than it really does."], "caution": "Some of these results are doubtful; see the notes after them.", "structure": {"cell": {"a": 9.692, "b": 5.626, "c": 6.654, "beta": 117.9}, "sites": [["Sr", "2a", 0, 0, 0], ["Co", "2c", 0, 0, 0.5], ["Co", "2d", 0, 0.5, 0.5], ["Co", "4f", 0.25, 0.25, 0.5], ["O", "4i", 0.2214, 0, 0.662], ["O", "4i", 0.2776, 0, 0.3325], ["O", "8j", 0.0327, 0.25, 0.3344]], "relaxed_in": "r²SCAN+U (U = 2.3 eV on Co)", "starting_structure": "a calculated one, made by putting other elements into a structure from the Materials Project or the Crystallography Open Database and relaxing it with the learned potential PET-OMat"}, "values": {"electron_mass_mₑ": 5.6, "electron_masses_by_direction_mₑ": {"along b": 3.1, "at 3° from a": 5.7, "at 3° from the normal to the ab plane": 30}, "electron_density_of_states_mass_mₑ": 8.9, "effective_density_of_conduction_states_at_300_K_per_cm3": 6.7e+20, "conduction_bottom_at": "zone-boundary point k = (1, 0, −0.5)", "distance_to_the_next_conduction_band_of_its_spin_eV": 0.38, "hole_mass_mₑ": 4.0, "hole_masses_by_direction_mₑ": {"along a": 2.0, "along b": 4.3, "normal to the ab plane": "over 50"}, "hole_density_of_states_mass_mₑ": 5.8, "effective_density_of_valence_states_at_300_K_per_cm3": 3.5e+20, "valence_top_at": "zone-boundary point k = (1, 0, 0)", "distance_to_the_next_valence_band_of_its_spin_eV": 0.1}, "ground_state": {"method": "r²SCAN+U", "program": "dft", "energy_above_hull_meV_per_atom": 29, "magnetic_order": "antiferromagnetic"}, "notes_on_the_results": {"notes": ["Holes, whose edge lies at the zone-boundary point k = (1, 0, 0): 2.01 mₑ along a, 4.35 along b and 54 normal to the ab plane, with a harmonic mean of 4.03. Their density-of-states mass, with all bands and valleys, is 5.77 mₑ. At the edge's own wavevector, the next band of its spin lies 0.18 eV lower. Among the states within 0.1 eV of the edge, that vertical distance falls to about 0.10 eV.", "HSE06 puts the conduction bottom at Γ, so the electrons' masses may differ from these.", "The gap of these bands, 1.48 eV, is well under HSE06's, 2.47, but HSE06 can overstate the gaps of such compounds, so either may be the nearer.", "The remaining notes are on the crystal's structure and ground state.", "The crystal's relaxation began in space group R-3m with 13 atoms in the primitive cell, and didn't keep that symmetry."], "on_the_method": {"known_error": "We have no test on magnets or on bands as narrow as its electrons' and holes', whose masses depend strongly on the functional and the U, and whose real carriers often hop as small polarons."}}, "run_times": {"this_property": ["r²SCAN+U single point with band energies, 5 runs (13 atoms, 240 k-points, spin-polarised): from 24 s (bands at 292 k-points) to 53 s (bands at 320 k-points) on 16 vCPUs (AMD EPYC), summing to 3.2 min.", "BoltzTraP2, band interpolation and Boltzmann transport (13 atoms, 14 bands, 689 irreducible k-points): 19 s on 4 vCPUs (AMD EPYC).", "Together these used 53 vCPU-minutes."]}}